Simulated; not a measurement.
{"formula": "Sr2ZnGe", "space_group": "P2_1/m", "property": "orbital make-up of the electronic states", "method": {"name": "r²SCAN, with Löwdin's projections of the states", "program": "our DFT code", "known_error": "In our tests on 61 crystals, our DFT code and VASP agreed within 0.05 eV on a centre and 1 point on a share nine times in ten, but another choice of orbitals often changes a share by 10 to 60% of itself, and typically moves a centre by 0.1 eV, or by 0.3 for an early metal's d and 0.7 for a metal's p."}, "notes": ["Our DFT code projects the states on free atoms' orbitals, made orthogonal by Löwdin's method, and our own script averages over energy, so counts and shares are approximate.", "A shell's centre is the mean energy of the middle 80% of its filled states, over all its element's atoms, and its marks are the means around their 10% and 90% points. Its count includes its share of the bonds, so a formally empty shell has one too.", "In our tests against measurement (in arXiv:1505.05245 and arXiv:2007.11150), r²SCAN put the d states of Zn and Cd 1.6 to 3.2 eV too high.", "Energies are from the valence-band top, and states are counted down to −17 eV. A shell may have gaps between its marks, so its centre is a mean and needn't be a level. Weight in a distant band can pull a mark far out, and the centre too.", "The shares of the highest filled and the lowest empty state are means over any states that are degenerate with them. Those within 0.3 eV can differ, since a flatter band nearby can outweigh that state.", "The rest of the states lies in shells that aren't named, such as most elements' outer s, or in no orbital, as between the atoms. Most metals' empty p shells aren't projected on, so their neighbours' counts and shares take in part of that weight.", "The empty d shell of Sr is projected on for the shares, and not for the counts.", "The d shell of Sr is wide enough to take in part of the neighbours' states, so its weight in the filled states can be too high."], "caution": "The crystal's structure or ground state is in some doubt; see the notes after the results.", "values": {"filled_shells": {"Zn 3d": {"electrons_per_atom": 10.0, "centre_eV": -7.21, "lower_mark_eV": -7.3, "upper_mark_eV": -7.0}, "Ge 4s": {"electrons_per_atom": 1.8, "centre_eV": -7.78, "lower_mark_eV": -8.5, "upper_mark_eV": -4.3}, "Ge 4p": {"electrons_per_atom": 4.3, "centre_eV": -1.41, "lower_mark_eV": -3.7, "upper_mark_eV": -0.4}}, "shares_within_0.3_eV_of_the_valence_band_top_percent": {"Sr 4d": 42, "Ge 4p": 36, "Ge 4s": 1, "the rest": 20}, "shares_within_0.3_eV_of_the_conduction_band_bottom_percent": {"Sr 4d": 65, "Ge 4p": 12, "Ge 4s": 1, "the rest": 22}, "shares_of_the_highest_filled_state_percent": {"Sr 4d": 60, "Ge 4p": 27, "Ge 4s": 1, "the rest": 12}, "shares_of_the_lowest_empty_state_percent": {"Sr 4d": 65, "Ge 4p": 8, "the rest": 26}}, "structure": {"cell": {"a": 6.528, "b": 4.437, "c": 8.758, "beta": 109.84}, "sites": [["Sr", "2e", 0.2106, 0.25, 0.4239], ["Sr", "2e", 0.2227, 0.25, 0.9339], ["Zn", "2e", 0.6146, 0.25, 0.7759], ["Ge", "2e", 0.6362, 0.25, 0.2851]], "relaxed_in": "r²SCAN", "starting_structure": "a calculated one from the Alexandria database"}, "ground_state": {"method": "r²SCAN", "program": "our DFT code", "energy_above_hull_meV_per_atom": 39, "magnetic_order": "none"}, "notes_on_the_results": {"notes": ["The remaining notes are on the crystal's structure and ground state.", "In r²SCAN, a gap as narrow as this crystal's is often half the real one, or less."]}, "run_times": {"this_property": ["Our DFT code, r²SCAN single point with density of states, 2 runs (8 atoms, 140 k-points, 819-point k-mesh for the density of states): 21 to 29 s each on 16 vCPUs (AMD EPYC).", "Of these, the runs added for the analysis of the shells (methods run: r²SCAN) used 5.6 vCPU-minutes.", "Of these, the runs added for the analysis of the band edges (methods run: r²SCAN) used 7.7 vCPU-minutes.", "A calculation may also rest on runs that weren't added for it."]}}